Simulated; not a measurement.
{"formula": "CdSnAs2", "space_group": "I-42d", "property": "the band gap in LAK, TASK, mTASK or HLE17, semilocal stand-ins for a hybrid", "method": {"name": "a meta-GGA made for gaps, starting from the crystal as relaxed in r²SCAN+rVV10", "program": "VASP 6.6.1", "settings": {"functional": "TASK"}, "run_in": "TASK", "in_general": "Each meta-GGA is self-consistent on the ground state's structure and magnetic order, without spin–orbit coupling. In our tests against measured gaps, mean errors for s–p semiconductors and wide-gap insulators were: TASK +0.1 and −0.5 eV, mTASK +0.4 and +0.5, LAK −0.2 and −2.4, HLE17 −0.3 and −1.7, and r²SCAN −0.6 and −2.5. All were low for oxides with empty d shells, and TASK averaged −0.7 in oxides and fluorides. VASP gives the levels, and our own scripts find the band edges. Any check in GPAW calls Libxc through a wrapper of our own for LAK and HLE17, and makes some of its PAW files afresh."}, "structure": {"cell": {"a": 6.115, "c": 11.967}, "sites": [["Cd", "4a", 0, 0, 0], ["Sn", "4b", 0, 0, 0.5], ["As", "8d", 0.2541, 0.25, 0.125]], "relaxed_in": "r²SCAN+rVV10", "starting_structure": "a calculated one from the Materials Project"}, "values": {"band_gap_in_TASK_in_eV": 0.41, "excess_of_the_least_direct_gap_over_the_band_gap_in_TASK_in_eV": 0}, "notes_on_the_results": {"notes": ["Band gap in TASK, by VASP, on the structure that r²SCAN+rVV10 gave: 0.41 eV, direct, at Γ.", "Band gap in r²SCAN+rVV10 itself, by our DFT code in the ground state: none, or under 0.05 eV, as the valence and conduction bands touch or nearly do. The valence bands' top is at a point near k = (0.03, 0, 0), and the conduction bands' bottom at Γ. The bands cross or nearly do, for instance at a point near k = (0.01, 0, 0). Here k is in the reciprocal axes of the conventional cell."]}, "run_times": {"this_calculation": ["VASP, TASK ground state and band-edge search (8 atoms, 5×5×5 k-mesh): 1.8 min on 16 vCPUs (Intel Xeon)."]}}